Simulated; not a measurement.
{"series": "Guests making the same hops into vacancies of amorphous Ti₆₀Ni₄₀: hop 4, between sites of Ni", "what_changes": "the guest", "about": "These values are gathered from the members' own records, and the series may have further members that aren't given here. A pair of members is compared in the methods that have both. The methods disagree on it if two put it in opposite orders, each by more than any stated margin, and it's otherwise too close to tell if one is within that margin. Signs are counted likewise. A percentage is null where the mean size is within the margin. Agreement between methods doesn't show that they're right.", "quantities": [{"quantity": "the energy of putting the guest on that site, against both elements, in eV", "methods_and_checks": ["Plane-wave PAW DFT, on paths that a learned potential proposed, in cells of 100 to 120 atoms that learned potentials quenched. The other methods are single points on them, and PBEsol's and RPBE's are scaled to their own volumes. This missed its check. In 14 cases in glasses of metals alone, changes between guests in the main method's mean activation over the host's own atom were set against those in measured activation energies of diffusion (Hahn et al., 1987; Dörner and Mehrer, 1991; Sharma et al., 1994; Faupel et al., 2003). They were off by a mean of 0.28 eV, or 99% of their measured size, and 3 of the 6 over 0.3 eV had the right sign. No barrier, binding, substitution energy or vacancy's energy was checked by itself. Sites differ, and one guest's barriers in one host scatter by a median 60% of their mean."], "members": [{"member": "Li"}, {"member": "Be"}, {"member": "B"}, {"member": "Na"}, {"member": "Mg"}, {"member": "Al"}, {"member": "Si"}, {"member": "P"}, {"member": "K"}, {"member": "Ti"}, {"member": "V"}, {"member": "Cr"}, {"member": "Mn"}, {"member": "Fe"}, {"member": "Co"}, {"member": "Cu"}, {"member": "Zn"}, {"member": "Ga"}, {"member": "Ge"}, {"member": "Y"}, {"member": "Zr"}, {"member": "Nb"}, {"member": "Mo"}, {"member": "Ru"}, {"member": "Rh"}, {"member": "Pd"}, {"member": "Ag"}, {"member": "In"}, {"member": "Sn"}, {"member": "Sb"}, {"member": "La"}, {"member": "Hf"}, {"member": "Ta"}, {"member": "W"}, {"member": "Re"}, {"member": "Ir"}, {"member": "Pt"}, {"member": "Au"}]}, {"quantity": "the guest's binding to the vacancy, positive where they attract, in eV", "methods_and_checks": ["Plane-wave PAW DFT, on paths that a learned potential proposed, in cells of 100 to 120 atoms that learned potentials quenched. The other methods are single points on them, and PBEsol's and RPBE's are scaled to their own volumes. This missed its check. In 14 cases in glasses of metals alone, changes between guests in the main method's mean activation over the host's own atom were set against those in measured activation energies of diffusion (Hahn et al., 1987; Dörner and Mehrer, 1991; Sharma et al., 1994; Faupel et al., 2003). They were off by a mean of 0.28 eV, or 99% of their measured size, and 3 of the 6 over 0.3 eV had the right sign. No barrier, binding, substitution energy or vacancy's energy was checked by itself. Sites differ, and one guest's barriers in one host scatter by a median 60% of their mean."], "members": [{"member": "Li"}, {"member": "Be"}, {"member": "B"}, {"member": "Na"}, {"member": "Mg"}, {"member": "Al"}, {"member": "Si"}, {"member": "P"}, {"member": "K"}, {"member": "Ti"}, {"member": "V"}, {"member": "Cr"}, {"member": "Mn"}, {"member": "Fe"}, {"member": "Co"}, {"member": "Cu"}, {"member": "Zn"}, {"member": "Ga"}, {"member": "Ge"}, {"member": "Y"}, {"member": "Zr"}, {"member": "Nb"}, {"member": "Mo"}, {"member": "Ru"}, {"member": "Rh"}, {"member": "Pd"}, {"member": "Ag"}, {"member": "In"}, {"member": "Sn"}, {"member": "Sb"}, {"member": "La"}, {"member": "Hf"}, {"member": "Ta"}, {"member": "W"}, {"member": "Re"}, {"member": "Ir"}, {"member": "Pt"}, {"member": "Au"}]}, {"quantity": "the hop's barrier, in eV", "methods_and_checks": ["Plane-wave PAW DFT, on paths that a learned potential proposed, in cells of 100 to 120 atoms that learned potentials quenched. The other methods are single points on them, and PBEsol's and RPBE's are scaled to their own volumes. This missed its check. In 14 cases in glasses of metals alone, changes between guests in the main method's mean activation over the host's own atom were set against those in measured activation energies of diffusion (Hahn et al., 1987; Dörner and Mehrer, 1991; Sharma et al., 1994; Faupel et al., 2003). They were off by a mean of 0.28 eV, or 99% of their measured size, and 3 of the 6 over 0.3 eV had the right sign. No barrier, binding, substitution energy or vacancy's energy was checked by itself. Sites differ, and one guest's barriers in one host scatter by a median 60% of their mean."], "members": [{"member": "Li"}, {"member": "Be"}, {"member": "B"}, {"member": "Na"}, {"member": "Mg"}, {"member": "Al"}, {"member": "Si"}, {"member": "P"}, {"member": "K"}, {"member": "Ti"}, {"member": "V"}, {"member": "Cr"}, {"member": "Mn"}, {"member": "Fe"}, {"member": "Co"}, {"member": "Ni"}, {"member": "Cu"}, {"member": "Zn"}, {"member": "Ga"}, {"member": "Ge"}, {"member": "Y"}, {"member": "Zr"}, {"member": "Nb"}, {"member": "Mo"}, {"member": "Ru"}, {"member": "Rh"}, {"member": "Pd"}, {"member": "Ag"}, {"member": "In"}, {"member": "Sn"}, {"member": "Sb"}, {"member": "La"}, {"member": "Hf"}, {"member": "Ta"}, {"member": "W"}, {"member": "Re"}, {"member": "Ir"}, {"member": "Pt"}, {"member": "Au"}]}, {"quantity": "the energy of forming the vacancy beside the guest and making the hop, over that for the host's own atom, in eV", "methods_and_checks": ["Plane-wave PAW DFT, on paths that a learned potential proposed, in cells of 100 to 120 atoms that learned potentials quenched. The other methods are single points on them, and PBEsol's and RPBE's are scaled to their own volumes. This missed its check. In 14 cases in glasses of metals alone, changes between guests in the main method's mean activation over the host's own atom were set against those in measured activation energies of diffusion (Hahn et al., 1987; Dörner and Mehrer, 1991; Sharma et al., 1994; Faupel et al., 2003). They were off by a mean of 0.28 eV, or 99% of their measured size, and 3 of the 6 over 0.3 eV had the right sign. No barrier, binding, substitution energy or vacancy's energy was checked by itself. Sites differ, and one guest's barriers in one host scatter by a median 60% of their mean."], "members": [{"member": "Li"}, {"member": "Be"}, {"member": "B"}, {"member": "Na"}, {"member": "Mg"}, {"member": "Al"}, {"member": "Si"}, {"member": "P"}, {"member": "K"}, {"member": "Ti"}, {"member": "V"}, {"member": "Cr"}, {"member": "Mn"}, {"member": "Fe"}, {"member": "Co"}, {"member": "Cu"}, {"member": "Zn"}, {"member": "Ga"}, {"member": "Ge"}, {"member": "Y"}, {"member": "Zr"}, {"member": "Nb"}, {"member": "Mo"}, {"member": "Ru"}, {"member": "Rh"}, {"member": "Pd"}, {"member": "Ag"}, {"member": "In"}, {"member": "Sn"}, {"member": "Sb"}, {"member": "La"}, {"member": "Hf"}, {"member": "Ta"}, {"member": "W"}, {"member": "Re"}, {"member": "Ir"}, {"member": "Pt"}, {"member": "Au"}]}]}